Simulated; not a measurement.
{"material": "amorphous Al₂O₃", "defect": "Mn in place of Al", "method": "These results are calculated by density functional theory, in the hybrid HSE06 unless a key names another functional. The film is modelled by 6 periodic cells, with no surface, which were chosen from 8 for a low energy and a wide gap. First the learned potential PET-MAD-S 1.6 quenched them from the melt at about 60 K/ps, with springs to keep hot anions from pairing. r²SCAN then aged each by keeping whichever of over 100 local disturbances lowered it, and r²SCAN+rVV10 relaxed it to zero stress. Plain r²SCAN then relaxed its atoms once more. Each site is a random Al atom of a cell. The film only relaxes about the defect, and isn't melted or annealed with it, so an impurity that was there during growth may be bonded otherwise. Our plane-wave PAW DFT code relaxed each charge at fixed volume and spin, first in r²SCAN (500 eV) from distorted starts and from the neighbouring charges' structures, and then in HSE06 (450 eV) from the best of those, and at some sites also from the bond that two holes make in the cell with nothing added, at the k-point (¼, ¼, ¼), with Γ too for the band edges. Spin–orbit coupling and zero-point motion are left out. Charged cells have Kumagai and Oba's correction, and vertical levels that of Gake et al., both in our own code, with the film's dielectric constants from perturbation theory in r²SCAN, at Γ in one to three of its cells. A carrier that is trapped away from the defect gets a point charge of its own, even in a neutral cell. Where such a neutral has one pair and no spin, the defect's point charge is shifted by the dipole of the ions' moves. With a distant carrier the correction is rough, and can be off by more than the error stated below.", "known_error": "In our tests, mostly on vacancies, H and main-group guests in oxides and nitrides, a site's thermodynamic level in HSE06 moved by 0.05 eV in VASP at the same structures (root mean square), by 0.2 in a cell four times as large, and by 0.2 with 60% more starts, which moved a mean of six sites by 0.1. Most hardly moved, and a few by 1 eV or more. Those starts moved HSE06's vertical levels by 0.4 eV, and formation energies in both HSE06 and r²SCAN by 0.2, apart from two sites in Si₃N₄. Where we compared them, HSE06's gaps of such cells lay from about 1.5 eV under measured ones (SiO₂ and AlN) to about 1 over (Nb₂O₅), so whether a level near an edge is in a real film's gap isn't settled.", "check_against_measurements": "In HSE06, eleven vertical levels in amorphous oxides were 0.9 eV from measured absorption, photoemission and detrapping energies (root mean square), which misses our bar of 0.6, though an absorption also has the attraction that these leave out. The error in a change was 1.2 eV, against 2.1 for predicting none. HSE06's thermodynamic levels in two silicate glasses failed against redox potentials in melts: under 80% of pairs were in order, and changes were worse than predicting none. A melt compensates each charge and these cells don't, and the errors follow the defect's charge, by about 1 eV for each unit.", "definitions": "A level is the Fermi level at which two relaxed charges are equal in energy, whatever barrier lies between them. A vertical level keeps the atoms of its first charge, and has no attraction between electron and hole. Each method's edges are its own highest filled and lowest empty levels of the same cell with nothing added. They can be tail states, and they and the film's own traps can lie on the miscoordinated atoms that a fast quench leaves. U is the level at which a charge gains an electron less that at which it loses one. It is given only at sites where every carrier is on or beside the defect, and the spin on the Mn changes in both steps with no bond between anions made or broken, so its mean needn't be the difference of the mean levels. A carrier counts as spread if under about half of it lies in a sphere of 15 atoms' volume. So small a cell can't hold a shallow, hydrogen-like state. A state with no unpaired electron is spin-restricted. Each method has its own state of each charge, which is the lowest that it found before any correction, except that one with a spread carrier has to be 0.7 eV lower to count, and one with a carrier trapped elsewhere 0.5 eV. Charges that weren't tried can be lower, as the film itself can trap further carriers. A bond is any contact within 0.45 Å of the covalent radii's sum that no third atom bridges at over 80°. But two cations, or two anions, that have two N or O neighbours in common count as bonded only if they share a filled orbital near the gap. Formation energies have the Fermi level at the method's own valence edge, and exchange atoms with δ-Mn and fcc Al. They leave out what the glass itself gained, where undoing the defect shows a gain. If the Mn held all the change, its formal valence would be the charge plus 3. An atom's spin or share is that in its Voronoi cell. Where a state lists contacts between the film's cations, two that have an N or O neighbour in common appear only if they share a filled orbital near the gap. A real bond can be missing from that list.", "charges_tried": ["+2", "+1", "0", "−1"], "site": "5 of 6", "place_angstrom": [8.62, 9.51, 6.16], "bonds_of_the_Al_that_was_there_in_r2scan": "O at 1.74, O at 1.75, O at 1.75, O at 1.77 Å", "the_host_cells_atoms_by_number_of_bonds_in_r2scan": {"Al": {"4": 24, "5": 18, "6": 2}, "O": {"2": 4, "3": 58, "4": 4}}, "structure_before_relaxing_made_from_the_r2scan_host": {"lattice_angstrom": [[10.76, 0.053, -0.124], [0.053, 10.451, 0.085], [-0.123, 0.085, 10.452]], "positions_angstrom": {"Al1": [5.57, 2.21, 2.63], "Al2": [6.56, 7.58, 10.44], "Al3": [8.26, 2.24, 7.97], "Al4": [1.29, 0.27, 4.81], "Al5": [3.82, 8.8, 1.04], "Al6": [1.55, 2.89, 6.32], "Al7": [9.18, 9.46, 0.87], "Al8": [4.74, 8.93, 8.48], "Al9": [1.46, 7.59, 5.53], "Al10": [5.71, 5.03, 8.74], "Al11": [4.79, 2.95, 6.31], "Al12": [0.52, 2.79, 3.82], "Al13": [7.01, 4.79, 1.19], "Al14": [9.42, 7.19, 7.05], "Al15": [5.37, 8.27, 4.06], "Al16": [2.75, 3.85, 2.06], "Al17": [10.48, 10.25, 8.64], "Al18": [10.44, 5.08, 5.86], "Al19": [2.83, 6.94, 2.74], "Al20": [4.54, 10.47, 5.92], "Al21": [7.46, 10.22, 8.78], "Al22": [10.41, 4.63, 1.31], "Al23": [3.4, 6.16, 10.21], "Al24": [3.14, 4.82, 4.74], "Al25": [3.12, 3.59, 9.37], "Al26": [5.78, 2.25, 10.0], "Al27": [2.93, 1.21, 8.31], "Al28": [8.92, 5.18, 9.27], "Al29": [6.13, 7.31, 6.44], "Al30": [8.54, 0.95, 3.16], "Al31": [6.01, 5.14, 3.85], "Al32": [3.06, 6.56, 7.48], "Al33": [6.32, 10.14, 1.97], "Al34": [1.05, 0.19, 1.58], "Al35": [1.97, 8.87, 8.66], "Al36": [7.49, 4.44, 6.65], "Al37": [0.41, 7.01, 9.93], "Al38": [7.26, 1.35, 5.45], "Al39": [3.32, 0.72, 3.01], "Al40": [8.61, 3.69, 3.66], "Al41": [7.81, 7.52, 2.64], "Al42": [0.09, 2.44, 9.64], "Al43": [0.0, 8.19, 3.4], "O44": [5.49, 1.46, 5.67], "O45": [1.37, 1.04, 3.14], "O46": [6.76, 8.82, 3.2], "O47": [6.01, 1.39, 1.1], "O48": [0.59, 1.65, 5.54], "O49": [2.71, 6.13, 5.79], "O50": [1.42, 7.17, 3.69], "O51": [3.29, 5.27, 3.04], "O52": [8.05, 2.66, 6.27], "O53": [7.42, 4.56, 4.71], "O54": [8.45, 0.11, 4.7], "O55": [7.04, 1.45, 9.08], "O56": [8.14, 3.91, 8.41], "O57": [0.55, 8.76, 9.71], "O58": [2.18, 8.19, 7.05], "O59": [5.66, 6.67, 4.78], "O60": [8.12, 8.06, 0.96], "O61": [2.06, 6.72, 9.09], "O62": [5.58, 8.93, 0.88], "O63": [3.78, 5.03, 8.49], "O64": [10.69, 9.37, 1.88], "O65": [9.83, 6.63, 8.74], "O66": [9.94, 9.14, 7.24], "O67": [5.09, 0.41, 3.1], "O68": [5.96, 3.98, 10.24], "O69": [1.73, 2.61, 9.02], "O70": [7.2, 2.04, 3.66], "O71": [0.63, 9.15, 4.82], "O72": [3.06, 0.19, 4.79], "O73": [4.6, 7.49, 7.51], "O74": [3.69, 2.42, 2.53], "O75": [8.96, 9.92, 9.63], "O76": [0.31, 1.04, 0.32], "O77": [3.44, 9.02, 9.66], "O78": [9.87, 1.58, 8.32], "O79": [6.56, 5.89, 7.41], "O80": [1.49, 0.12, 8.21], "O81": [6.68, 6.2, 2.35], "O82": [2.82, 10.17, 1.64], "O83": [3.09, 4.43, 0.42], "O84": [3.17, 2.38, 6.88], "O85": [5.46, 9.03, 5.64], "O86": [3.96, 8.22, 3.06], "O87": [7.87, 7.94, 6.38], "O88": [8.11, 0.08, 1.75], "O89": [8.69, 4.37, 1.95], "O90": [10.12, 4.03, 10.1], "O91": [0.2, 6.18, 1.0], "O92": [7.58, 5.92, 10.23], "O93": [5.14, 6.53, 10.01], "O94": [4.21, 10.43, 7.67], "O95": [2.98, 7.2, 1.03], "O96": [8.94, 5.47, 6.64], "O97": [10.19, 4.22, 4.36], "O98": [4.72, 4.14, 5.0], "O99": [0.75, 4.2, 7.04], "O100": [7.59, 0.22, 7.0], "O101": [0.03, 6.78, 6.06], "O102": [9.26, 7.51, 3.5], "O103": [5.93, 3.94, 2.46], "O104": [5.82, 3.59, 7.51], "O105": [4.11, 2.1, 9.4], "O106": [0.99, 3.67, 2.22], "O107": [6.44, 8.82, 8.99], "O108": [2.01, 3.51, 4.68], "O109": [9.7, 2.19, 3.15], "Mn110": [8.62, 9.51, 6.16]}}, "gap_in_hse06_ev": 5.31, "gap_in_r2scan_ev": 4.22, "levels": [{"charges": "+2/+1", "above_valence_edge_in_hse06_ev": 0.5, "below_conduction_edge_in_hse06_ev": 4.81, "above_valence_edge_in_r2scan_ev": -0.51, "notes_on_hse06": ["Here a carrier lies mainly on the film's atoms beyond the defect's first neighbours at charge +2, in a trap that the film has anyway or that the defect made."]}, {"charges": "+1/0", "above_valence_edge_in_hse06_ev": 0.73, "below_conduction_edge_in_hse06_ev": 4.59, "above_valence_edge_in_r2scan_ev": 0.44}, {"charges": "0/−1", "above_valence_edge_in_hse06_ev": 3.14, "below_conduction_edge_in_hse06_ev": 2.18, "above_valence_edge_in_r2scan_ev": 2.66}], "vertical_levels": [{"from_charge": "+1", "to_charge": "0", "above_valence_edge_in_hse06_ev": 2.58, "below_conduction_edge_in_hse06_ev": 2.73}, {"from_charge": "0", "to_charge": "+1", "above_valence_edge_in_hse06_ev": -0.51, "below_conduction_edge_in_hse06_ev": 5.82, "notes_on_hse06": ["Here it lies within the valence band."]}, {"from_charge": "0", "to_charge": "−1", "above_valence_edge_in_hse06_ev": 5.03, "below_conduction_edge_in_hse06_ev": 0.28}, {"from_charge": "−1", "to_charge": "0", "above_valence_edge_in_hse06_ev": 0.95, "below_conduction_edge_in_hse06_ev": 4.36}], "u_by_charge_in_hse06_ev": {"0": 2.41}, "states_in_hse06": [{"charge": "+2", "unpaired_electrons": 4, "carriers": "some trapped elsewhere in the film", "lowest_of_the_charges_tried_at_fermi_levels": "below 0.50 eV", "formation_energy_in_r2scan_ev": 3.03, "correction_included_in_hse06_ev": 1.03, "bonds_of_the_added_Mn": "O at 1.81, O at 1.86, O at 2.01, O at 2.03, O at 2.33 Å", "new_bonds_between_anions": ["O69–O99 at 1.46 Å"], "atoms_with_most_spin": [{"atom": "Mn110", "spin": 3.79}], "trapped_pairs": [{"what": "two holes, in a new bond", "mainly_on": [{"atom": "O69", "from_the_added_atom_angstrom": 5.6, "bonds": "O at 1.46, Al at 1.83, Al at 1.84 Å"}, {"atom": "O99", "from_the_added_atom_angstrom": 5.5, "bonds": "O at 1.46, Al at 1.79 Å"}]}], "other_minima": [{"uncorrected_energy_over_this_in_hse06_ev": 0.24, "unpaired_electrons": 4}, {"uncorrected_energy_over_this_in_hse06_ev": 0.24, "unpaired_electrons": 2}], "unpaired_electrons_tried_in_either_method": [0, 2, 4], "starts": {"HSE06": 5, "r²SCAN": 26}, "largest_force_ev_per_angstrom": 0.024, "relaxed_positions_of_atoms_that_moved_over_0.15_angstrom": {"Al9": [1.31, 7.75, 5.55], "Al11": [4.83, 2.88, 6.45], "Al14": [9.48, 7.17, 7.2], "Al17": [10.57, 10.34, 8.93], "Al18": [9.51, 5.84, 4.88], "Al19": [2.93, 6.98, 2.86], "Al21": [7.56, 10.12, 8.65], "Al22": [10.34, 4.6, 1.51], "Al26": [5.7, 2.26, 9.81], "Al27": [3.08, 1.01, 8.28], "Al34": [1.05, 0.03, 1.57], "Al36": [7.7, 4.46, 6.67], "Al40": [8.5, 3.59, 3.5], "Al42": [-0.05, 2.49, 9.77], "Al43": [-0.03, 7.51, 2.67], "O50": [1.42, 7.41, 3.66], "O52": [7.85, 2.72, 6.26], "O53": [7.65, 4.76, 4.61], "O55": [6.98, 1.32, 8.98], "O57": [0.62, 8.78, 9.93], "O64": [10.6, 9.23, 1.85], "O65": [9.85, 6.53, 8.87], "O66": [10.14, 9.03, 7.57], "O69": [1.49, 3.05, 8.93], "O71": [0.42, 9.37, 5.24], "O79": [6.49, 5.64, 7.31], "O80": [1.55, 0.16, 8.36], "O87": [7.96, 7.89, 6.57], "O89": [8.56, 4.33, 1.85], "O90": [10.09, 4.09, 10.27], "O91": [0.11, 6.31, 1.28], "O96": [9.09, 5.47, 6.56], "O97": [10.12, 4.44, 4.0], "O98": [4.75, 4.15, 5.2], "O99": [0.98, 3.78, 7.78], "O100": [7.98, 0.29, 6.97], "O101": [-0.17, 6.95, 5.88], "O102": [9.27, 7.03, 3.42], "O104": [5.49, 3.3, 7.99], "O105": [3.85, 2.0, 9.55], "O108": [1.9, 3.67, 4.87], "Mn110": [9.39, 9.65, 6.05]}}, {"charge": "+1", "unpaired_electrons": 3, "carriers": "on or beside the defect", "lowest_of_the_charges_tried_at_fermi_levels": "above 0.50 eV and below 0.73 eV", "formation_energy_in_r2scan_ev": 2.52, "correction_included_in_hse06_ev": 0.3, "bonds_of_the_added_Mn": "O at 1.77, O at 1.83, O at 1.84, O at 1.85, O at 2.15 Å", "atoms_with_most_spin": [{"atom": "Mn110", "spin": 2.99}], "other_minima": [{"uncorrected_energy_over_this_in_hse06_ev": 0.04, "unpaired_electrons": 5, "carriers": "some trapped elsewhere in the film"}, {"uncorrected_energy_over_this_in_hse06_ev": 1.46, "unpaired_electrons": 5, "carriers": "some trapped elsewhere in the film"}, {"uncorrected_energy_over_this_in_hse06_ev": 3.23, "unpaired_electrons": 3, "carriers": "some trapped elsewhere in the film"}], "unpaired_electrons_tried_in_either_method": [1, 3, 5], "starts": {"HSE06": 5, "r²SCAN": 18}, "largest_force_ev_per_angstrom": 0.019, "relaxed_positions_of_atoms_that_moved_over_0.15_angstrom": {"Al9": [1.26, 7.7, 5.54], "Al14": [9.5, 7.18, 7.22], "Al17": [10.6, 10.4, 8.96], "Al21": [7.56, 10.12, 8.67], "Al34": [1.04, 0.04, 1.52], "Al43": [-0.02, 7.51, 2.65], "O45": [1.32, 0.9, 3.09], "O50": [1.43, 7.42, 3.67], "O55": [7.0, 1.33, 8.92], "O56": [8.04, 3.81, 8.54], "O57": [0.65, 8.8, 9.82], "O64": [10.66, 9.21, 1.76], "O65": [9.87, 6.67, 8.91], "O66": [10.02, 9.04, 7.51], "O71": [0.3, 9.27, 5.23], "O76": [0.34, 0.92, 0.2], "O87": [8.13, 8.01, 6.34], "O91": [0.19, 6.33, 1.24], "O96": [8.99, 5.39, 6.97], "O100": [7.87, 0.09, 6.9], "O102": [9.3, 7.24, 3.33], "Mn110": [9.14, 9.51, 6.04]}}, {"charge": "0", "unpaired_electrons": 4, "carriers": "on or beside the defect", "lowest_of_the_charges_tried_at_fermi_levels": "above 0.73 eV and below 3.14 eV", "formation_energy_in_r2scan_ev": 2.96, "bonds_of_the_added_Mn": "O at 1.81, O at 1.85, O at 2.00, O at 2.04, O at 2.24 Å", "atoms_with_most_spin": [{"atom": "Mn110", "spin": 3.77}], "unpaired_electrons_tried_in_either_method": [0, 2, 4], "starts": {"HSE06": 1, "r²SCAN": 15}, "largest_force_ev_per_angstrom": 0.024, "relaxed_positions_of_atoms_that_moved_over_0.15_angstrom": {"Al3": [8.28, 2.08, 7.93], "Al9": [1.26, 7.68, 5.56], "Al14": [9.42, 7.24, 7.24], "Al17": [10.58, 10.34, 8.92], "Al18": [10.38, 5.05, 6.01], "Al21": [7.56, 10.08, 8.63], "Al28": [8.89, 5.13, 9.07], "Al34": [1.05, 0.02, 1.51], "Al43": [-0.03, 7.5, 2.65], "O45": [1.34, 0.88, 3.06], "O50": [1.42, 7.39, 3.68], "O55": [6.98, 1.27, 8.97], "O56": [8.07, 3.7, 8.55], "O57": [0.68, 8.79, 9.88], "O64": [10.66, 9.2, 1.77], "O65": [9.86, 6.66, 8.92], "O66": [10.12, 9.05, 7.54], "O71": [0.39, 9.29, 5.22], "O76": [0.33, 0.91, 0.22], "O87": [7.97, 7.96, 6.54], "O91": [0.18, 6.32, 1.24], "O96": [8.99, 5.36, 7.04], "O100": [7.96, 0.26, 6.96], "O102": [9.29, 7.23, 3.33], "Mn110": [9.35, 9.64, 6.02]}}, {"charge": "−1", "unpaired_electrons": 5, "carriers": "on or beside the defect", "lowest_of_the_charges_tried_at_fermi_levels": "above 3.14 eV", "formation_energy_in_r2scan_ev": 5.61, "correction_included_in_hse06_ev": 0.13, "bonds_of_the_added_Mn": "O at 1.95, O at 2.14, O at 2.15, O at 2.20, O at 2.46 Å", "atoms_with_most_spin": [{"atom": "Mn110", "spin": 4.65}], "unpaired_electrons_tried_in_either_method": [1, 3, 5], "starts": {"HSE06": 2, "r²SCAN": 17}, "largest_force_ev_per_angstrom": 0.021, "relaxed_positions_of_atoms_that_moved_over_0.15_angstrom": {"Al3": [8.22, 2.04, 7.92], "Al14": [9.42, 7.29, 7.24], "Al21": [7.5, 10.12, 8.65], "Al28": [8.9, 5.12, 9.04], "Al30": [8.51, 1.07, 3.07], "Al38": [7.37, 1.24, 5.5], "Al43": [-0.01, 7.55, 2.64], "O54": [8.42, 0.2, 4.53], "O55": [6.99, 1.29, 9.14], "O56": [8.06, 3.69, 8.53], "O64": [10.69, 9.23, 1.73], "O65": [9.84, 6.66, 8.9], "O66": [10.06, 8.99, 7.34], "O70": [7.22, 2.19, 3.6], "O71": [0.65, 9.19, 5.01], "O87": [7.9, 7.8, 6.45], "O91": [0.12, 6.35, 1.23], "O96": [9.0, 5.34, 7.05], "O100": [7.75, 0.38, 7.03], "Mn110": [9.27, 9.02, 5.34]}}]}